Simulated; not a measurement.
{"fragment": "H", "formula": "H", "covered_by": "N*, 6 in the cell, or 6.0 a nm²", "face": "Rh(111)", "about": "Part of a network of reactions for the thermal atomic layer deposition of Rh on itself. The slab was cut from the crystal at rev-vdW-DF2's lattice (a = 3.811 Å), and is 6.6 Å thick, with its lowest 50% of atoms held. In rev-vdW-DF2's tests of this slab with Cl, CO and an adatom, a finer k-mesh than the energies' moved an energy of adsorption by up to 0.01 eV (0.6%), a wider cell (where the site was the same) by 0.04 eV (2.1%), and more held layers by 0.06 eV (3.0%), where the percentages are of those energies' mean size. The clean slab has no moment in rev-vdW-DF2, but r²SCAN+rVV10 has a magnetic state that is 3 meV an atom lower, which isn't used.", "method": "Plane-wave PAW DFT in our DFT code. rev-vdW-DF2 made the structures and vibrations, from starts that learned potentials proposed, and r²SCAN+rVV10, optB88-vdW and RPBE are single points on those structures. optB88-vdW is close kin to rev-vdW-DF2, so their agreement shows little. RPBE has no dispersion, so it binds large fragments too weakly, to the slab and to each other. A star marks what is adsorbed. Energies are electronic, with no zero-point energy unless they say so. PET-MAD ran with D3 dispersion. The slab is Rh64, with its lowest 32 atoms held, in a cell of 1.01 nm² by 20 Å, with a dipole correction. Its k-mesh is 2×2 shifted for structures and 3×3 shifted for energies, which are extrapolated from a Gaussian smearing of 0.2 eV. Each energy had a search for lower electronic states. rev-vdW-DF2's also tested for a magnet, and the other methods have spin only where it found one. In a bond or a structure the slab's atoms are marked (s) and the layer's (l), and z is from the slab's highest atom under the layer alone. Atoms count as bonded within 1.22 times the sum of their covalent radii plus 0.1 Å, and hollows of different stacking aren't told apart. Wavenumbers are with the slab held still, so by the reduced mass the stretch of a bond to one of its atoms is too low, by up to about half where that atom is much the lighter. The layer is held still too, so the stretch of a heavy atom's bond to one of its light atoms can be several times too low. The layer's copies are spectators, and whatever the equation names is added to them. Every structure has that same count, which stay whole on the slab but are arranged anew, and its energy is taken against the layer alone, as its own search arranged it, which needn't be the lowest way. What is added can squeeze the spectators into the rest of a small cell, which can cost more than on a wide face at this coverage. Only a metal atom that is added, bare or in a complex, may bond to spectators, and not if one of its ligands is their like. Any other bond to one counts as another species, and so as another step. Whether such a layer would form, or last at a process's temperature, isn't tested here.", "the_layer_alone_in_rev-vdW-DF2": {"copies_by_their_bonds": {"N to 3 Rh": 6}}, "known_errors": ["Against 9 binding energies of H, O and small molecules on Ru, Rh and Ir, derived from measurements, the mean absolute error was 0.33 eV (29% of the mean size) in rev-vdW-DF2, 0.49 (43%) in r²SCAN+rVV10, 0.33 (29%) in optB88-vdW and 0.29 (25%) in RPBE. In rev-vdW-DF2, all of them were too strong. RPBE's error is mostly that of NH₃ and two alkanes, which it binds too weakly or not at all. In rev-vdW-DF2, 7 differences between them of over 0.2 eV (0.61 on average) were 25% off, and 100% had the right sign. So rev-vdW-DF2 missed our pass mark (0.2 eV and 25%, with differences under 50% off and 85% right in sign). Trends between faces are barely tested. No measured case had a halogen, a precursor or a large ligand, or was on Mo or a compound.", "That check is of clean faces. Among spectators only two values were checked, water's binding among O on Ru and CO's barrier to burning among O on Rh (with 0.44 of a layer, against the measured 0.5), and the mean absolute error was 0.18 eV (20% of the mean size) in rev-vdW-DF2, 0.33 (37%) in r²SCAN+rVV10, 0.18 (21%) in optB88-vdW and 0.27 (30%) in RPBE. These are too few for a pass.", "A lower arrangement may exist. A fragment that is no step's reactant has seldom had such a start.", "Of 161 random states and tops on covered faces, a search twice as long from another seed found one lower by over 0.1 eV for 29 (18%), by 1.12 eV at most, and only a higher one for 25. It found one for 1 of the 2 that had none.", "In 14 random cases with no spin in the narrower cells, VASP's r²SCAN+rVV10 gave the saddles' heights over their two ends within 0.008 eV of this program's on average (1.0% of their mean size), and 0.04 eV at worst."], "search": "The learned potential PET-MAD relaxed 56 starts, and then 32 changes to the lowest. Another learned potential relaxed the lowest again. DFT relaxed 4 of the proposed structures.", "reaction": "0.5 H2(g) → H*", "its_energy_eV": {"covered": {"rev-vdW-DF2": -0.33, "r²SCAN+rVV10": -0.42, "optB88-vdW": -0.27, "RPBE": -0.19, "range": "0.23 eV, 76% of their mean size (0.15 eV without RPBE)", "signs": "agree"}, "clean": {"rev-vdW-DF2": -0.52, "r²SCAN+rVV10": -0.64, "optB88-vdW": -0.46, "RPBE": -0.37}}, "rise_from_the_clean_face_eV": {"rev-vdW-DF2": 0.19, "r²SCAN+rVV10": 0.22, "optB88-vdW": 0.19, "RPBE": 0.19, "range": "0.03 eV, 15% of their mean size (0.03 eV without RPBE)", "signs": "agree"}, "in_rev-vdW-DF2": {"bonded": "H to 3 Rh", "bonded_on_the_clean_face": "H to 3 Rh", "bonds_to_the_slab_Å": {"H1–Rh(s)": [1.81, 1.87, 1.87]}, "bader_charge_e": -0.13, "work_function_eV": {"the_layer_alone": 6.07, "with_it": 6.07}, "wavenumbers_cm-1": "658 773 1156", "to_the_nearest_spectators_Å": ["H1–N(l) 2.78", "H1–N(l) 3.11", "H1–N(l) 3.99"], "structure_Å": "H1 0.00 0.00 0.80; Rh(s) -0.04 -1.59 -0.20; Rh(s) -1.46 0.69 -0.14; Rh(s) 1.27 0.75 -0.26; N(l) -2.77 -0.10 1.02; N(l) 0.00 -3.11 0.92; N(l) -1.44 3.72 0.89"}, "run_times": ["a search for a fragment's layers with the learned potential PET-MAD (84 atoms): 974 s on 16 vCPUs (AMD EPYC).", "anneals by molecular dynamics, and relaxations with a learned potential, and not DFT (70 atoms): 98 s on one shared H100.", "relaxations with a learned potential, and not DFT, 2 runs (70 to 71 atoms): 1 s each on one shared H100.", "rev-vdW-DF2 relaxation of a slab in our DFT code, 9 runs (70 to 71 atoms): 33 to 136 s each on 16 vCPUs (AMD EPYC, Intel Xeon).", "rev-vdW-DF2 single point on a slab in our DFT code, with a search for lower electronic states, 6 runs (70 to 71 atoms): 56 to 1,233 s each on 16 vCPUs (AMD EPYC, Intel Xeon).", "a search for a fragment's poses with the learned potential PET-MAD (65 atoms): 43 s on 16 vCPUs (AMD EPYC).", "a search for a fragment's poses among spectators with the learned potential PET-MAD (71 atoms): 132 s on 16 vCPUs (AMD EPYC).", "r²SCAN+rVV10 single point on a slab in our DFT code, with a search for lower electronic states, 3 runs (70 to 71 atoms): 98 to 572 s each on 16 vCPUs (AMD EPYC, Intel Xeon).", "optB88-vdW single point on a slab in our DFT code, with a search for lower electronic states, 3 runs (70 to 71 atoms): 39 to 80 s each on 16 vCPUs (AMD EPYC, Intel Xeon).", "RPBE single point on a slab in our DFT code, with a search for lower electronic states, 3 runs (70 to 71 atoms): 28 to 166 s each on 16 vCPUs (AMD EPYC, Intel Xeon).", "rev-vdW-DF2 force constants of an adsorbate by finite differences in our DFT code (71 atoms): 87 s on 16 vCPUs (AMD EPYC)."]}